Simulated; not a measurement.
{"formula": "SrCuPaS4", "space_group": "P2_1/m", "property": "spin–orbit splittings at the band edges", "method": {"name": "r²SCAN with spin–orbit coupling", "program": "dft", "known_error": "In our tests on 11 semiconductors with no atom heavier than tellurium, r²SCAN's split-off energies were typically 5% under the measured ones (in Carrier and Wei, arXiv:cond-mat/0403409), while its gaps are usually too narrow, and its spin splittings have had only one test against measurement (Sakano et al., arXiv:1205.3005)."}, "notes": ["The bands, and so the gap, were made self-consistent with spin–orbit coupling, with no atom moved.", "The crystal has an inversion, which with time reversal keeps every level twofold, so no band's spins are split.", "Coordinates of k are in the reciprocal axes of the conventional cell.", "The remaining notes are on the crystal's structure and ground state.", "Few compounds of Pa have been made, so a missing competing phase is likelier than usual.", "r²SCAN puts Cu's and Ag's filled d levels too high, so such a compound's gap is typically 0.6 to 1.1 eV too narrow, and can close.", "With spin–orbit coupling a gap in r²SCAN is usually too narrow, so it needn't be nearer the real one than the gap without."], "values": {"r²SCAN_gap_without_the_coupling_eV": 0.73, "r²SCAN_gap_with_the_coupling_eV": 0.54, "valence_top_at": "near k = (0.32, 0, −0.36)", "conduction_bottom_at": "Γ", "valence_spin_splitting_meV": 0, "valence_spin_splitting_coefficient_α_eV_Å": 0, "conduction_spin_splitting_meV": 0, "conduction_spin_splitting_coefficient_α_eV_Å": 0}, "structure": {"cell": {"a": 6.284, "b": 6.403, "c": 8.087, "beta": 107.93}, "sites": [["Sr", "2e", 0.2426, 0.25, 0.0552], ["Cu", "2e", 0.7698, 0.25, 0.6745], ["Pa", "2e", 0.2351, 0.25, 0.5585], ["S", "2e", 0.5427, 0.25, 0.4016], ["S", "2e", 0.5655, 0.25, 0.8593], ["S", "4f", 0.0225, 0.513, 0.7203]], "relaxed_in": "r²SCAN", "starting_structure": "a calculated one from the Alexandria database"}, "ground_state": {"method": "r²SCAN", "program": "dft", "energy_above_hull_meV_per_atom": 22, "magnetic_order": "none"}, "notes_on_the_results": {"notes": ["Without the coupling, the conduction edge at Γ has three levels within 176 meV. With it, the second pair of levels there lies 160 meV higher than the first, and the third 277 meV higher. The closest fit to one threefold level has a split-off energy of 184 meV. That doesn't count as a value, since they may be unrelated f levels of Pa.", "Without the coupling, the valence edge isn't a threefold level that lies clear of the other bands, so it gets no split-off energy."]}, "run_times": {"this_property": ["r²SCAN+SOC single point with band energies (14 atoms, 60 k-points, with a search for the band edges over many further k-points): 52 s on 16 vCPUs (Intel Xeon)."]}}